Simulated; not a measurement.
{"formula": "InAs", "crystal": "InAs", "space_group": "F-43m", "property": "how much a point defect lowers the lattice thermal conductivity", "of": {"defect": "F between the atoms", "charge": -1, "unpaired_electrons": 0, "masses_amu": {"F": 19.0}, "1e20_per_cm3_as_percent_of_the_atoms": 0.29}, "series": ["Defects between the atoms in InAs, at a charge of −1, as scatterers of heat", "F between the atoms in InAs, at each charge, as a scatterer of heat", "F between the atoms in different crystals, at a charge of −1, as a scatterer of heat"], "method": {"programs": "VASP 6.6.1 for the forces, phono3py 4.13 for three-phonon scattering and the Boltzmann equation, FourPhonon 1.3 for four-phonon scattering, and our own scripts for the sum over the three lowest branches, isotope scattering (by Tamura's formula), relaxations, force constants and T-matrix", "steps": ["The defect's spin and starting structure were taken from a separate search of ours in VASP, among several structures. By that search's energies in r²SCAN+rVV10, set against HSE06's band edges, this is its stable charge for Fermi levels from 0.02 to 0.43 eV above the valence-band top, in a gap of 0.43 eV.", "It was relaxed in r²SCAN in supercells of 64 and 216 sites, and from r²SCAN's structure in HSE06 and in PBEsol in 64, each at that method's own lattice constants, in a uniform background charge. Since one k-point can distort a defect in the small supercell, r²SCAN relaxed it there with 4 symmetric ones, and the force that one alone then leaves was taken out of the other two methods' relaxations. Its distances and stretching constants are given for the large supercell in r²SCAN, and for the small one in the other two.", "In each of those, force constants were calculated for the guest and its first neighbours, and for any far-moved or spin-bearing atoms and their neighbours, by moves of ±0.02 Å, with symmetry used for equivalent atoms. HSE06 and PBEsol take the change from the small supercell to the large one from r²SCAN. Further out, to about 12 Å, the change in the force constants comes from the defect's strain and the pure crystal's third-order constants.", "Each phonon's rate of scattering is the T-matrix's, which holds to all orders for one defect in an endless crystal (after Mingo and others, 2010). It's averaged over the defect's orientations, multiplied by the concentration, and added to the phonon's other rates. A rate that is given for a frequency is a weighted mean over the phonons within about 12% of it, each scaled to it as the fourth power (or within about 20% and as the square, for the pure crystal's). So near a sharp resonance it can be far from the rate at that very frequency. Mass and bonds interfere, so their separate parts don't add up to the whole. A resonance here is a frequency at which one scattering channel's phase shift rises through an odd multiple of π/2, where that channel scatters as strongly as it can. It may be sharp or very broad, and is counted only if the shift goes on by at least 0.1π before it falls back. The shifts are found with the crystal's spectrum smoothed over about 0.2% of its highest frequency, so a resonance that needs a sharper feature of that spectrum, such as a flat band's edge, isn't counted. In 200 tests on coarser grids of frequencies and wavevectors, 96% gave the same result within 3%. In the others the lowest resonance moved by up to 60%, or was found on only one grid.", "The pure crystal was relaxed in each method, at 0 K and with no thermal expansion. HSE06's was relaxed in r²SCAN with the hybrid's change in the forces and stress added, as found in a supercell of 64 atoms.", "Its harmonic force constants come from moving each atom by ±0.02 Å, in r²SCAN in a supercell of 216 atoms. HSE06's and PBEsol's are those, plus the method's own difference from r²SCAN in 64 atoms. Each supercell has one k-point, away from Γ, and a cutoff of 420 eV. The host's In has its d shell in the PAW core. The dipoles' long-range part has VASP's Born charges in PBEsol, and the electronic permittivity in HSE06 from our DFT code. It's multiplied by 1.01 in HSE06 and 0.86 in PBEsol, as fitted to their distant force constants.", "Its third- and fourth-order constants were fitted to the forces in small, randomly shaken supercells, in r²SCAN and in PBEsol. HSE06 has no fit of its own. It takes r²SCAN's, with the third order multiplied by 1.03, the ratio of the two methods' cubic forces in one shaken supercell.", "The conductivity is the lattice's alone, with three-phonon, four-phonon and natural isotope scattering, and is a mean over directions unless one is named. Relaxation times were summed over a mesh of 29,791 wavevectors, except in the three lowest branches, which our own script summed over 6,000 distinct ones that crowd towards Γ. There the three- and four-phonon rates are interpolated, with the three-phonon ones near Γ calculated on meshes two and four times as fine. For longer waves than were calculated, both are taken to fall as the square of the frequency. What the full solution of the Boltzmann equation adds to the relaxation times' result was taken from a mesh of 9,261 wavevectors, and the tunnelling between branches was added."], "known_error": "This method missed our pass mark against measurements at 300 K. For 11 impurities that give few free carriers, r²SCAN's added thermal resistivity is typically off by a factor of 1.6, either way, where the mark was 1.5. The worst three are off by 2.5 to 3, and the conductivity itself typically by 22%. Of 21 pairs of their samples that differ clearly, 15 are in the right order. A twelfth impurity gave no result. No interstitial is in that check. It's much worse for dopants that give free carriers. For five in Si, 3C-SiC and GaN, the measured added resistivity is typically four times r²SCAN's, and can be far more, probably because the carriers' own scattering is left out. So these values aren't those of a crystal with that many free carriers. The change in the force constants is cut off beyond the nearest atoms, in every method alike. Against r²SCAN's own forces for a frozen sound wave, on ten dopants, that put the bonds' part of the scattering off by about 10% in the middle of the acoustic band, and by a typical factor of 1.5 (2.7 at worst) at the lowest frequencies tested, either way. Against published calculations of 12 defects, r²SCAN's added resistivity is within 40% for nine. For three shallow dopants it's about two to four times smaller than theirs, which we haven't explained."}, "results": {"r²SCAN": {"mean_conductivity_at_300_K_without_free_carriers_W_per_m_K": {"pure": 25.3, "1e17 per cm³": 25.3, "1e18 per cm³": 25.1, "1e19 per cm³": 23.8, "1e20 per cm³": 17.9, "1e21 per cm³": 9.43}, "defects_per_cm3_that_lower_it_by": {"a tenth": 1.9e+19, "half": 3.9e+20}, "with_1e20_defects_per_cm3": {"fall_at_300_K_percent": 29, "added_thermal_resistivity_at_300_K_m_K_per_kW": 16, "conductivity_at_300_K_with_part_of_the_scattering_W_per_m_K": {"the change of the bonds alone, as if the guest had no mass": 18.1}, "other_conductivities_W_per_m_K": {"at 200 K": {"pure": 42.9, "with_defects": 26.2}, "at 400 K": {"pure": 17.5, "with_defects": 13.4}, "at 600 K": {"pure": 10.3, "with_defects": 8.75}, "with boundaries that limit free paths to 20 nm, at 300 K": {"pure": 3.37, "with_defects": 2.79}, "with boundaries that limit free paths to 100 nm, at 300 K": {"pure": 7.73, "with_defects": 5.66}, "with boundaries that limit free paths to 1000 nm, at 300 K": {"pure": 16.4, "with_defects": 11.0}}, "below_which_half_of_the_heat_is_carried_by_relaxation_times_at_300_K": {"frequency_THz": {"pure": 1.1}, "free_path_nm": {"pure": 420}}, "mean_scattering_rates_of_phonons_at_300_K_per_ns": {"0.5 THz": {"by_the_defects": 0.073, "by_their_bonds_alone": 0.07, "in_the_pure_crystal": 2.8}, "1 THz": {"by_the_defects": 2.6, "by_their_bonds_alone": 2.5, "in_the_pure_crystal": 5.0}, "1.5 THz": {"by_the_defects": 48, "by_their_bonds_alone": 48, "in_the_pure_crystal": 29}, "2 THz": {"by_the_defects": 26, "by_their_bonds_alone": 25, "in_the_pure_crystal": 100}}}, "lowest_resonance": {"frequency_THz": 1.5}, "the_guest's_neighbours": [{"to": "1 In", "distance_Å": 2.43, "stretching_constant_eV_per_Å2": 0.0}, {"to": "3 In", "distance_Å": 2.45, "stretching_constant_eV_per_Å2": 0.0}, {"to": "6 As", "distance_Å": 3.15, "stretching_constant_eV_per_Å2": 1.2}], "principal_stiffnesses_against_moving_that_atom_alone_eV_per_Å2": {"F": [3.2, 3.2, 3.2]}}, "HSE06": {"mean_conductivity_at_300_K_without_free_carriers_W_per_m_K": {"pure": 28.4, "1e17 per cm³": 28.4, "1e18 per cm³": 28.2, "1e19 per cm³": 26.3, "1e20 per cm³": 19.3, "1e21 per cm³": 10.1}, "defects_per_cm3_that_lower_it_by": {"a tenth": 1.4e+19, "half": 3.4e+20}, "with_1e20_defects_per_cm3": {"fall_at_300_K_percent": 32, "added_thermal_resistivity_at_300_K_m_K_per_kW": 17, "conductivity_at_300_K_with_part_of_the_scattering_W_per_m_K": {"the change of the bonds alone, as if the guest had no mass": 19.5}, "other_conductivities_W_per_m_K": {"at 200 K": {"pure": 47.7, "with_defects": 28.2}, "at 400 K": {"pure": 19.9, "with_defects": 14.7}, "at 600 K": {"pure": 11.9, "with_defects": 9.67}, "with boundaries that limit free paths to 20 nm, at 300 K": {"pure": 3.5, "with_defects": 2.86}, "with boundaries that limit free paths to 100 nm, at 300 K": {"pure": 8.21, "with_defects": 5.84}, "with boundaries that limit free paths to 1000 nm, at 300 K": {"pure": 18.0, "with_defects": 11.6}}, "below_which_half_of_the_heat_is_carried_by_relaxation_times_at_300_K": {"frequency_THz": {"pure": 1.1}, "free_path_nm": {"pure": 470}}, "mean_scattering_rates_of_phonons_at_300_K_per_ns": {"0.5 THz": {"by_the_defects": 0.061, "by_their_bonds_alone": 0.059, "in_the_pure_crystal": 2.5}, "1 THz": {"by_the_defects": 2.2, "by_their_bonds_alone": 2.1, "in_the_pure_crystal": 4.1}, "1.5 THz": {"by_the_defects": 61, "by_their_bonds_alone": 60, "in_the_pure_crystal": 23}, "2 THz": {"by_the_defects": 31, "by_their_bonds_alone": 30, "in_the_pure_crystal": 88}}}, "lowest_resonance": {"frequency_THz": 1.5}, "the_guest's_neighbours": [{"to": "4 In", "distance_Å": 2.46, "stretching_constant_eV_per_Å2": -0.2}, {"to": "6 As", "distance_Å": 3.13, "stretching_constant_eV_per_Å2": 1.2}], "principal_stiffnesses_against_moving_that_atom_alone_eV_per_Å2": {"F": [3.0, 3.0, 3.0]}}, "PBEsol": {"mean_conductivity_at_300_K_without_free_carriers_W_per_m_K": {"pure": 21.6, "1e17 per cm³": 21.5, "1e18 per cm³": 21.4, "1e19 per cm³": 20.4, "1e20 per cm³": 15.7, "1e21 per cm³": 8.49}, "defects_per_cm3_that_lower_it_by": {"a tenth": 2.2e+19, "half": 4.6e+20}, "with_1e20_defects_per_cm3": {"fall_at_300_K_percent": 27, "added_thermal_resistivity_at_300_K_m_K_per_kW": 17, "conductivity_at_300_K_with_part_of_the_scattering_W_per_m_K": {"the change of the bonds alone, as if the guest had no mass": 15.9}, "other_conductivities_W_per_m_K": {"at 200 K": {"pure": 37.1, "with_defects": 23.4}, "at 400 K": {"pure": 14.6, "with_defects": 11.6}, "at 600 K": {"pure": 8.51, "with_defects": 7.39}, "with boundaries that limit free paths to 20 nm, at 300 K": {"pure": 3.21, "with_defects": 2.69}, "with boundaries that limit free paths to 100 nm, at 300 K": {"pure": 7.06, "with_defects": 5.27}, "with boundaries that limit free paths to 1000 nm, at 300 K": {"pure": 14.2, "with_defects": 9.88}}, "below_which_half_of_the_heat_is_carried_by_relaxation_times_at_300_K": {"frequency_THz": {"pure": 1.0}, "free_path_nm": {"pure": 360}}, "mean_scattering_rates_of_phonons_at_300_K_per_ns": {"0.5 THz": {"by_the_defects": 0.096, "by_their_bonds_alone": 0.092, "in_the_pure_crystal": 3.2}, "1 THz": {"by_the_defects": 4.2, "by_their_bonds_alone": 3.9, "in_the_pure_crystal": 7.5}, "1.5 THz": {"by_the_defects": 41, "by_their_bonds_alone": 40, "in_the_pure_crystal": 40}, "2 THz": {"by_the_defects": 24, "by_their_bonds_alone": 23, "in_the_pure_crystal": 110}}}, "lowest_resonance": {"frequency_THz": 1.4}, "the_guest's_neighbours": [{"to": "3 In", "distance_Å": 2.45, "stretching_constant_eV_per_Å2": 0.1}, {"to": "1 In", "distance_Å": 2.47, "stretching_constant_eV_per_Å2": 0.1}, {"to": "6 As", "distance_Å": 3.14, "stretching_constant_eV_per_Å2": 1.0}], "principal_stiffnesses_against_moving_that_atom_alone_eV_per_Å2": {"F": [2.9, 2.9, 2.9]}}}, "agreement": "At 300 K, 1e20 of these defects per cm³ lower the mean conductivity by 29% in r²SCAN, 32% in HSE06 and 27% in PBEsol. So the methods agree closely on the added resistivity, whose largest value is 1.05 times the smallest. The lowest resonance is at 1.5 THz in r²SCAN, 1.5 THz in HSE06 and 1.4 THz in PBEsol.", "structure": {"host": {"cell_in_Å": {"r²SCAN": {"a": 6.131}, "HSE06": {"a": 6.109}, "PBEsol": {"a": 6.123}}, "sites_in_r²SCAN": [["In", "4a", 0.0, 0.0, 0.0], ["As", "4c", 0.25, 0.25, 0.25]], "starting_structure": "a measured one from the Crystallography Open Database"}, "the_guest's_place_in_r²SCAN_as_fractions_of_the_cell": [0.249, 0.249, 0.751], "nearby_atoms_in_r²SCAN_in_Å_from_the_guest_with_x_along_a_and_y_in_the_plane_of_a_and_b": [["F", 0.0, 0.0, 0.0], ["In", -1.41, -1.4, 1.4], ["In", 1.42, 1.42, 1.41], ["In", 1.42, -1.41, -1.42], ["In", -1.41, 1.42, -1.42], ["As", 0.0, 0.0, 3.15], ["As", -3.15, 0.0, 0.0], ["As", 0.0, 3.15, 0.0], ["As", 0.0, -3.15, 0.0], ["As", 3.15, 0.0, 0.0], ["As", 0.0, 0.0, -3.15]]}, "notes": {"on all the methods": ["These values are for this defect alone, spread at random, with no clusters or precipitates. The higher concentrations may be far more than the crystal can dissolve.", "A charged defect comes with free carriers or with other defects that balance its charge, and their own scattering is left out, as is any heat that carriers conduct. For a shallow dopant, the free carriers can scatter more than the dopant does.", "The charge's pull on the ions is included only within the supercell. In 16 tests in r²SCAN, carrying it on to 11 Å by Coulomb's law typically raised the added resistivity by about 10% (from −4 to +21%), so it's probably a little low here, unless other charges screen that pull. The rates at the lowest frequencies typically rose by half, and at most nearly threefold, while some others fell. In 56 more tests it moved the lowest resonance by over 10% in about a tenth, and at most by a factor of two.", "Spin–orbit coupling is left out.", "In r²SCAN, the added resistivity at 1e20 per cm³ changes by 1.7% without the finest mesh of wavevectors, by relaxation times.", "The pure crystal's band gap closes, or nearly so, at Γ in r²SCAN and PBEsol. The supercells' k-points avoid Γ, and have a gap.", "The pure crystal's own force constants and scattering rates were calculated once beforehand, in 125 core-hours, which the runs below leave out.", "VASP prints its BRMIX warning once in a charged cell's first, rough run, since that starts from neutral atoms' density. That one is harmless."]}, "run_times": ["r²SCAN relaxation in VASP, 3 runs (65 to 217 atoms): 917 to 1,611 s each on 32 vCPUs (AMD EPYC, Intel Xeon).", "r²SCAN relaxation in VASP (65 atoms): 113 s on 16 vCPUs (AMD EPYC).", "r²SCAN force constants in VASP (65 atoms): 1,157 s on 16 vCPUs (Intel Xeon).", "the change in the force constants, and the supercell's stability, 4 runs: 1 to 2 s each on 4 vCPUs (AMD EPYC, Intel Xeon).", "r²SCAN force constants in VASP, 3 runs (217 atoms): 2,126 to 4,269 s each on 32 vCPUs (AMD EPYC).", "the T-matrix, and the Boltzmann equation in phono3py, 3 runs: 301 to 375 s each on 16 vCPUs (AMD EPYC, Intel Xeon).", "the scattering's phase shifts, for any resonances, 3 runs: 85 to 107 s each on 16 vCPUs (AMD EPYC).", "HSE06 relaxation in VASP (65 atoms): 777 s on 16 vCPUs (Intel Xeon).", "HSE06 force constants in VASP (65 atoms): 2,155 s on 16 vCPUs (AMD EPYC).", "PBEsol relaxation in VASP (65 atoms): 167 s on 16 vCPUs (Intel Xeon).", "PBEsol force constants in VASP (65 atoms): 341 s on 16 vCPUs (Intel Xeon)."]}